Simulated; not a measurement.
{"formula": "Na2PaSnTe4", "space_group": "P2/m", "property": "orbital make-up of the electronic states", "method": {"name": "r²SCAN+rVV10, with Löwdin's projections of the states", "program": "our DFT code", "known_error": "In our tests on 61 crystals, our DFT code and VASP agreed within 0.05 eV on a centre and 1 point on a share nine times in ten, but another choice of orbitals often changes a share by 10 to 60% of itself, and typically moves a centre by 0.1 eV, or by 0.3 for an early metal's d and 0.7 for a metal's p."}, "notes": ["Our DFT code projects the states on free atoms' orbitals, made orthogonal by Löwdin's method, and our own script averages over energy, so counts and shares are approximate.", "A shell's centre is the mean energy of the middle 80% of its filled states, over all its element's atoms, and its marks are the means around their 10% and 90% points. Its count includes its share of the bonds, so a formally empty shell has one too.", "Energies are from the valence-band top, and states are counted down to −12 eV, or −17 for Pa 6d, Sn 5s, Sn 5p, Te 5s and Te 5p. A shell may have gaps between its marks, so its centre is a mean and needn't be a level. Weight in a distant band can pull a mark far out, and the centre too.", "In reality the 5f states of Pa are much changed by spin–orbit coupling and by correlation, which are left out, so their figures are only a rough guide.", "The shares of the highest filled and the lowest empty state are means over any states that are degenerate with them. Those within 0.3 eV can differ, since a flatter band nearby can outweigh that state.", "The rest of the states lies in shells that aren't named, such as most elements' outer s, or in no orbital, as between the atoms. Most metals' empty p shells aren't projected on, so their neighbours' counts and shares take in part of that weight.", "The d shell of Pa is wide enough to take in part of the neighbours' states, so its weight in the filled states can be too high.", "These states are calculated without spin–orbit coupling, which would split Sn 5p and Te 5p, and could mix or swap the make-up of the band edges.", "The remaining notes are on the crystal's structure and ground state.", "Few compounds of Pa have been made, so a missing competing phase is likelier than usual.", "A partly filled 5f shell has several states in r²SCAN, and a calculation can end in one that is up to 0.1 eV per atom above the lowest, with another gap and another ranking of the magnetic orders. In our tests, r²SCAN's volumes for metals with moments on uranium, plutonium or americium ran from 6% too small to 15% too large.", "The ground state's moments on protactinium are the spins alone, without the orbital moments that spin–orbit coupling brings. The real moments on protactinium, and their order, may be quite different, and in many such metals they vanish.", "r²SCAN+rVV10 can choose the wrong magnetic order, or give one to a crystal that really has none."], "caution": "The crystal's structure or ground state is in some doubt; see the notes after the results.", "structure": {"cell": {"a": 7.722, "b": 4.443, "c": 7.911, "beta": 108.65}, "sites": [["Na", "1a", 0, 0, 0], ["Na", "1f", 0, 0.5, 0.5], ["Pa", "1e", 0.5, 0.5, 0], ["Sn", "1g", 0.5, 0, 0.5], ["Te", "2m", 0.2623, 0, 0.7574], ["Te", "2n", 0.2639, 0.5, 0.2444]], "relaxed_in": "r²SCAN+rVV10", "starting_structure": "a calculated one from the Alexandria database"}, "values": {"filled_shells": {"Pa 6d": {"electrons_per_atom": 2.6, "centre_eV": null, "lower_mark_eV": null, "upper_mark_eV": -1.7}, "Pa 5f": {"electrons_per_atom": 1.8, "centre_eV": -1.31, "lower_mark_eV": -3.1, "upper_mark_eV": -0.3}, "Sn 5s": {"electrons_per_atom": 1.9, "centre_eV": -6.29, "lower_mark_eV": -9.6, "upper_mark_eV": -1.2}, "Sn 5p": {"electrons_per_atom": 1.8, "centre_eV": null, "lower_mark_eV": null, "upper_mark_eV": -2.6}, "Te 5s": {"electrons_per_atom": 1.7, "centre_eV": -11.5, "lower_mark_eV": -12.0, "upper_mark_eV": -9.8}, "Te 5p": {"electrons_per_atom": 4.6, "centre_eV": -2.99, "lower_mark_eV": -4.5, "upper_mark_eV": -1.8}}, "shares_within_0.3_eV_of_the_valence_band_top_percent": {"Pa 5f": 79, "Pa 6d": 10, "Te 5p": 9, "Sn 5p": 1, "the rest": 2}, "shares_within_0.3_eV_of_the_conduction_band_bottom_percent": {"Pa 5f": 85, "Pa 6d": 5, "Te 5p": 5, "Sn 5p": 2, "the rest": 2}, "shares_of_the_highest_filled_state_percent": {"Pa 5f": 87, "Te 5p": 12, "the rest": 1}, "shares_of_the_lowest_empty_state_percent": {"Pa 6d": 81, "Te 5p": 8, "the rest": 11}, "other_spins_edge_below_the_valence_band_top_eV": 0.78, "other_spins_edge_above_the_conduction_band_bottom_eV": 0.37, "top_and_bottom_have_opposite_spins": false}, "ground_state": {"method": "r²SCAN+rVV10", "program": "our DFT code", "energy_above_hull_meV_per_atom": 27, "magnetic_order": "ferromagnetic", "kind_of_order_is_decided_in_this_method": false}, "notes_on_the_results": {"notes": ["Part of Pa 6d lies far down, among the s bands, which pull its lower mark down to −11.3 eV, and can pull its centre too, which comes out at −4.13 eV, so neither is given as a value.", "Part of Sn 5p lies far down, among the s bands, which pull its lower mark down to −11.2 eV, and can pull its centre too, which comes out at −4.53 eV, so neither is given as a value.", "The remaining notes are on the crystal's structure and ground state.", "The magnetic order is undecided, since the lowest states are too close to rank with confidence.", "In r²SCAN+rVV10, a gap as narrow as this crystal's is often half the real one, or less."]}, "run_times": {"this_property": ["Our DFT code, r²SCAN+rVV10 single point with density of states (8 atoms, 200 k-points, 832-point k-mesh for the density of states, spin-polarised): 2.7 min on 16 vCPUs (Intel Xeon)."]}}